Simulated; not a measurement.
{"series": "one dangling bond's passivants (at H184, a dangling bond on C, backed by three Si) in a stack of SiO₂ on the polar faces of 4H-SiC (model 3), by the passivant", "what_changes": "the passivant", "about": "These values are gathered from the members' own records, and the series may have further members that aren't given here. A pair of members is compared in the methods that have both. The methods disagree on it if two put it in opposite orders, each by more than any stated margin, and it's otherwise too close to tell if one is within that margin. Signs are counted likewise. A percentage is null where the mean size is within the margin. Agreement between methods doesn't show that they're right.", "quantities": [{"quantity": "the binding energy against the free atoms or radicals, in eV, with the Fermi level at mid-gap in 4H-SiC", "methods_and_checks": ["Plane-wave PAW DFT, with waves that fade out about a cutoff of 510 eV and end at 561, the one k-point (¼, ¼, ¼) and 0.01 eV of Gaussian smearing. The meta-GGA r²SCAN and the screened hybrid HSE06 each relaxed all the atoms, at a fixed lattice. The learned potential PET-MAD proposed the forms. Each defect is in its lowest held charge, and a group such as OH is whole unless a note says otherwise. A layer's band edges are calculated apart, in the same functional on a k-mesh, and lined up by the potential at its inner atoms. They are the bulk material's, and lack a thin layer's confinement, though a monolayer's are those of the lone sheet. A crystal's have r²SCAN's shift from spin–orbit coupling, which nothing else has, and a glass's lie in the tails of its bands. Against 10 measured activation energies of H₂'s reaction with dangling bonds and of the H's loss, with zero-point terms, HSE06 was 0.35 eV off on average (16% of their size). That missed our marks, but beat predicting no change between like cases. The others' mean misses were: HISS 0.36 eV (17%), r²SCAN 0.39 eV (18%). At the Si and Ge of a channel, its barriers counted from H₂ in the gas were on average 0.33 eV too low (21%), and its energies to free an H atom 0.48 eV too high (18%). Some of the measured barriers count from H₂ dissolved in the oxide, which could move that first error by 0.1 eV (6%) either way. Those are all in Si, SiGe, SiC or SiO₂, and no other material's, passivant's or step's energy was checked. r²SCAN's anharmonic X–H stretches were on average 2.6% from 12 measured ones, some of them on free surfaces. That failed our check, as it did no better between like cases than predicting no change. Against 10 measured levels of dangling bonds at Si and SiC under SiO₂, HSE06 was 0.58 eV off on average (28% of the gap). That failed our check, as it did no better between like cases than predicting no change. On Si its +1/0 levels were on average 0.31 eV too low (28%), and its 0/−1 levels 0.13 eV too high (12%). On SiC those of a C adatom over a second-layer C, which may not be the measured centre, were 2.01 eV too high (62%). On the hollow site, which was tried afterwards, its +1/0 level was 0.43 eV too low (13%), and its 0/−1 level 0.92 eV too high (28%). Against 46 measured levels of main-group defects in bulk crystals, placed in the middle of such stacks' channels, HSE06 gave a value for 43, and was 0.13 eV off on average (7% of the gap). That missed our marks, but beat predicting no change between like cases. Against 24 measured levels of transition metals placed likewise, HSE06 was 0.18 eV off on average (13% of the gap). That passed our check. Against 9 measured levels in insulators, which are less surely assigned, HSE06 gave a value for 7, and was 0.54 eV off on average (8% of the insulator's calculated gap), mostly too low. That missed our marks, but beat predicting no change between like cases. Against 36 measured valence offsets at insulators, HSE06 was 0.73 eV off on average (36% of their size), mostly too low. That missed our marks, but beat predicting no change between like cases. HSE06's isotropic hyperfine couplings were a median of 22% from 9 measured ones. That missed our marks, but beat predicting no change between like cases. For SiO₂ on the polar faces of 4H-SiC (model 3), the HSE06 barrier for holes from 4H-SiC into amorphous SiO₂, at its (0001) face, is 0.30 eV (11%) under the median of 4 laboratories' measurements, which span 1.1 eV. For SiO₂ on the polar faces of 4H-SiC (model 3), the HSE06 barrier for electrons from the valence edge of 4H-SiC into amorphous SiO₂, at its (0001) face, is 1.05 eV (18%) under one laboratory's measurement."], "members": [{"member": "F", "note": "The stack was built round an H atom at this site, so a larger passivant may have less room than one that was there as the insulator grew. With the passivant: In r²SCAN charge −1 lies 0.71 eV lower, by its relaxation alone, once the defect has moved to a site nearby, which isn't counted here. With the passivant: In r²SCAN charge −2 lies 0.67 eV lower, by its relaxation alone, once the defect has moved to a site nearby, which isn't counted here. With the passivant: In HSE06 these atoms have left their sites in the clean stack, by up to 2.0 Å: in charge −2, O235. The energies and levels of such a charge include that rearrangement. With the passivant: In HSE06's charge −1 and −2 one of the interface's own C–O bonds has broken (C2–O235), which takes up to two electrons. A level that breaks it may be the stack's own, and not the defect's. ", "HSE06": 3.86, "HISS": 3.82, "r²SCAN": 3.94}, {"member": "H", "HSE06": 4.46, "HISS": 4.47, "r²SCAN": 4.41}], "agreement": {"margin": 0.05, "all methods": {"on_each_member's_sign": {"agree": 2, "disagree": 0}, "on_each_pair's_order": {"agree": 1, "disagree": 0}}, "HISS against HSE06": {"on_each_member's_sign": {"agree": 2, "disagree": 0}, "on_each_pair's_order": {"agree": 1, "disagree": 0}, "mean_difference": -0.015, "mean_absolute_difference_as_percent_of_the_mean_size": 0.6, "mean_absolute_difference_in_changes_between_members_as_percent_of_their_mean_size": 8.3}, "r²SCAN against HSE06": {"on_each_member's_sign": {"agree": 2, "disagree": 0}, "on_each_pair's_order": {"agree": 1, "disagree": 0}, "mean_difference": 0.015, "mean_absolute_difference_as_percent_of_the_mean_size": 1.6, "mean_absolute_difference_in_changes_between_members_as_percent_of_their_mean_size": 21.7}}}, {"quantity": "the energy that passivation takes up, in eV, with atoms exchanged with their elements and the Fermi level at mid-gap in 4H-SiC", "methods_and_checks": ["Plane-wave PAW DFT, with waves that fade out about a cutoff of 510 eV and end at 561, the one k-point (¼, ¼, ¼) and 0.01 eV of Gaussian smearing. The meta-GGA r²SCAN and the screened hybrid HSE06 each relaxed all the atoms, at a fixed lattice. The learned potential PET-MAD proposed the forms. Each defect is in its lowest held charge, and a group such as OH is whole unless a note says otherwise. A layer's band edges are calculated apart, in the same functional on a k-mesh, and lined up by the potential at its inner atoms. They are the bulk material's, and lack a thin layer's confinement, though a monolayer's are those of the lone sheet. A crystal's have r²SCAN's shift from spin–orbit coupling, which nothing else has, and a glass's lie in the tails of its bands. Against 10 measured activation energies of H₂'s reaction with dangling bonds and of the H's loss, with zero-point terms, HSE06 was 0.35 eV off on average (16% of their size). That missed our marks, but beat predicting no change between like cases. The others' mean misses were: HISS 0.36 eV (17%), r²SCAN 0.39 eV (18%). At the Si and Ge of a channel, its barriers counted from H₂ in the gas were on average 0.33 eV too low (21%), and its energies to free an H atom 0.48 eV too high (18%). Some of the measured barriers count from H₂ dissolved in the oxide, which could move that first error by 0.1 eV (6%) either way. Those are all in Si, SiGe, SiC or SiO₂, and no other material's, passivant's or step's energy was checked. r²SCAN's anharmonic X–H stretches were on average 2.6% from 12 measured ones, some of them on free surfaces. That failed our check, as it did no better between like cases than predicting no change. Against 10 measured levels of dangling bonds at Si and SiC under SiO₂, HSE06 was 0.58 eV off on average (28% of the gap). That failed our check, as it did no better between like cases than predicting no change. On Si its +1/0 levels were on average 0.31 eV too low (28%), and its 0/−1 levels 0.13 eV too high (12%). On SiC those of a C adatom over a second-layer C, which may not be the measured centre, were 2.01 eV too high (62%). On the hollow site, which was tried afterwards, its +1/0 level was 0.43 eV too low (13%), and its 0/−1 level 0.92 eV too high (28%). Against 46 measured levels of main-group defects in bulk crystals, placed in the middle of such stacks' channels, HSE06 gave a value for 43, and was 0.13 eV off on average (7% of the gap). That missed our marks, but beat predicting no change between like cases. Against 24 measured levels of transition metals placed likewise, HSE06 was 0.18 eV off on average (13% of the gap). That passed our check. Against 9 measured levels in insulators, which are less surely assigned, HSE06 gave a value for 7, and was 0.54 eV off on average (8% of the insulator's calculated gap), mostly too low. That missed our marks, but beat predicting no change between like cases. Against 36 measured valence offsets at insulators, HSE06 was 0.73 eV off on average (36% of their size), mostly too low. That missed our marks, but beat predicting no change between like cases. HSE06's isotropic hyperfine couplings were a median of 22% from 9 measured ones. That missed our marks, but beat predicting no change between like cases. For SiO₂ on the polar faces of 4H-SiC (model 3), the HSE06 barrier for holes from 4H-SiC into amorphous SiO₂, at its (0001) face, is 0.30 eV (11%) under the median of 4 laboratories' measurements, which span 1.1 eV. For SiO₂ on the polar faces of 4H-SiC (model 3), the HSE06 barrier for electrons from the valence edge of 4H-SiC into amorphous SiO₂, at its (0001) face, is 1.05 eV (18%) under one laboratory's measurement."], "members": [{"member": "F", "note": "The stack was built round an H atom at this site, so a larger passivant may have less room than one that was there as the insulator grew. With the passivant: In r²SCAN charge −1 lies 0.71 eV lower, by its relaxation alone, once the defect has moved to a site nearby, which isn't counted here. With the passivant: In r²SCAN charge −2 lies 0.67 eV lower, by its relaxation alone, once the defect has moved to a site nearby, which isn't counted here. With the passivant: In HSE06 these atoms have left their sites in the clean stack, by up to 2.0 Å: in charge −2, O235. The energies and levels of such a charge include that rearrangement. With the passivant: In HSE06's charge −1 and −2 one of the interface's own C–O bonds has broken (C2–O235), which takes up to two electrons. A level that breaks it may be the stack's own, and not the defect's. ", "HSE06": -3.08, "HISS": -3.18, "r²SCAN": -3.08}, {"member": "H", "HSE06": -2.19, "HISS": -2.21, "r²SCAN": -2.07}], "agreement": {"margin": 0.05, "all methods": {"on_each_member's_sign": {"agree": 2, "disagree": 0}, "on_each_pair's_order": {"agree": 1, "disagree": 0}}, "HISS against HSE06": {"on_each_member's_sign": {"agree": 2, "disagree": 0}, "on_each_pair's_order": {"agree": 1, "disagree": 0}, "mean_difference": -0.06, "mean_absolute_difference_as_percent_of_the_mean_size": 2.3, "mean_absolute_difference_in_changes_between_members_as_percent_of_their_mean_size": 9.0}, "r²SCAN against HSE06": {"on_each_member's_sign": {"agree": 2, "disagree": 0}, "on_each_pair's_order": {"agree": 1, "disagree": 0}, "mean_difference": 0.06, "mean_absolute_difference_as_percent_of_the_mean_size": 2.3, "mean_absolute_difference_in_changes_between_members_as_percent_of_their_mean_size": 13.5}}}]}